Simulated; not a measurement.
{"formula": "Ta2O5", "space_group": "C2/c", "property": "point defect", "of": {"defect": "B on Ta's site"}, "method": {"name": "DD-RSH-CAM supercell at one k-point, with the atoms relaxed from where r²SCAN left them after a search in PBEsol, and corrected for its size, with r²SCAN's changes of energy in a larger supercell of 168 atoms", "program": "VASP 6.6.1, with our DFT code for the band gap and the permittivities, and pydefect 0.10.1 for the correction", "known_error": "This sort of defect wasn't checked systematically, but donors' levels deeper than 0.1 eV were 0.4 eV from measured ones on average, and anion vacancies' 0.2 eV; those tests had no larger supercell and no relaxation in the hybrid. This method failed a later check on impurities of many sorts, though it would have passed without the cases in Ge. It missed 6 of 24 measured levels, and we allowed at most a fifth. With each missed one put at a band edge, it was off by 19% of the gap on average, and a guess of mid-gap by 28%. That leaves out 82 more, which it hadn't settled or hadn't been run for. Of the 17 in hosts other than Ge it missed 3, and was off by 14%, against that guess's 25%."}, "notes": ["Charges from +4 to −2 were calculated, in a supercell of 70 atoms whose images lie 9.7 Å apart. There, at one mean-value k-point, away from Γ, VASP relaxed 87 defect structures with PBEsol, and then, with r²SCAN, the best at each charge that the defect held. A relaxation stops, often at its first step in the second functional, once it is predicted to gain under 4 meV more in the first or 8 meV in the second, and that gain is counted. One that runs out of steps may have up to 50 meV left. The size correction (after Kumagai and Oba) uses a static permittivity of 20 to 47 by axis.", "This B has no valence electron left to give once the defect's charge is −2, so at +4 the further holes are on the host's atoms. Only the nearest neighbours are listed, so longer bonds may be left out.", "The remaining notes are on the crystal's structure and ground state.", "In a wide-gap oxide of Ti, V, Nb, Ta, Mo or W, the gap in r²SCAN is typically 0 to 15% below the measured edge of absorption, by our tests."], "caution": "Some of these results are doubtful; see the notes after them.", "values": {"host_band_gap_eV": 5.71, "stable_charges": null, "transition_levels": [{"charges": "+4/+3", "above_valence_band_eV": 1.08, "below_conduction_band_eV": 4.62}, {"charges": "+3/+1", "above_valence_band_eV": null, "below_conduction_band_eV": null}, {"charges": "+1/-2", "above_valence_band_eV": null, "below_conduction_band_eV": null}]}, "structure": {"cell": {"a": 12.82, "b": 4.867, "c": 5.534, "beta": 103.83}, "sites": [["Ta", "8f", 0.1403, 0.2463, 0.2653], ["O", "4e", 0, 0.1032, 0.25], ["O", "8f", 0.1103, 0.4452, 0.975], ["O", "8f", 0.2049, 0.0707, 0.6276]], "relaxed_in": "r²SCAN", "starting_structure": "a calculated one from the Open Quantum Materials Database"}, "ground_state": {"method": "r²SCAN", "program": "our DFT code", "energy_above_hull_meV_per_atom": 0, "magnetic_order": "none"}, "notes_on_the_results": {"notes": ["VASP then relaxed the perfect cell and seven of the defect's structures in DD-RSH-CAM, on the same lattice. The perfect cell's atoms moved by up to 0.07 Å, which gained 0.40 eV, and the defect's structures were given the same moves beforehand. The valence-band top is the perfect cell's highest level, moved by r²SCAN's step from its k-point to the true top. The gap of 5.71 eV is DD-RSH-CAM's by our DFT code on r²SCAN's structure, plus the 0.03 eV by which relaxing widened it at the cell's k-point. These values leave out spin–orbit coupling, which narrows the ground state's gap by 0.04 eV. DD-RSH-CAM's share of exact exchange falls from 100% at short range to 20% at long range, which is the inverse of the crystal's electronic permittivity, and is half way between at 0.3 Å. Where a band edge is made of d levels whose shell isn't full, DD-RSH-CAM's gap can be far too wide: by 1 to 3 eV in the monoxides from MnO to NiO (Liu et al., 2020, J. Phys.: Condens. Matter 32, 015502). In our tests it is 0.7 eV too wide in TiO₂, whose shell is empty, and in LiCoO₂, whose cobalt has no moment, it is 6.5 eV where HSE06 gives 4.2.", "The study in r²SCAN has these doubts. The closed shell at a charge of 0 came out unstable beside a stable open one, from whose structure it wasn't started. So a lower form or spin of it may have been missed, and its energy and levels aren't settled. The hybrid started only from its structures, so a level beside a charge of 0 isn't settled here either.", "At a charge of +2 it was run only without spin, between two states that have spin. So a lower state there may have been missed, and the level that skips it isn't settled.", "With r²SCAN, VASP also relaxed the states that are stable or nearly so in a larger supercell, of 168 atoms whose images lie 12.8 Å apart, and corrected them likewise. That changed their energies by +0.65 eV at +4, +0.25 eV at +3, +0.08 eV at +2, +0.06 eV at +1, +0.04 eV at 0, +0.03 eV at −1 and +0.11 eV at −2. DD-RSH-CAM wasn't run in that cell, and its energies at those charges are given the same changes. A still larger cell might move a level by up to as much again, either way.", "As the Fermi level rises through the gap, the defect's charge seems to go from +4 to +3, then +1, then −2. (+4/+3) lies 1.08 eV above the valence-band top and 4.62 eV below the conduction-band bottom. (+3/+1) isn't settled, and came out 1.86 eV above the valence-band top and 3.84 eV below the conduction-band bottom. It takes more than one electron at once, but there the charge +2 lies 0.10 eV higher, so near that a negative U isn't shown. (+1/−2) isn't settled, and came out 2.33 eV above the valence-band top and 3.38 eV below the conduction-band bottom. It takes more than one electron at once (negative U), and there the charge 0 lies 0.47 eV higher and −1 lies 0.20 eV higher.", "Counting from the valence-band top, the study from r²SCAN's energies, in HSE06's gap of 4.7 eV, has (+4/+3) at 0.19 eV; (+3/+2) at 1.12 eV; (+2/+1) at 1.15 eV; (+1/−2) at 1.49 eV. That puts (+4/+3) 4.50 eV, (+3/+2) 3.57 eV, (+2/+1) 3.54 eV and (+1/−2) 3.21 eV below HSE06's conduction-band bottom. Not all of that study's levels are settled.", "At a charge of −2, it has 3 O at 1.34 to 1.40 Å, where Ta had 6 O at 1.82 to 2.15 Å (of which 3 O are now 3.02 to 3.26 Å away), and lies 1.1 Å off the site. At a charge of +1, with one unpaired electron and 90% of the atoms' spin on two O, it has 4 O at 1.42 to 1.64 Å, where Ta had 6 O at 1.82 to 2.15 Å (of which 2 O are now 2.47 to 2.87 Å away), and lies 1.0 Å off the site, and one O atom has moved 1.6 Å towards the defect's site, and two O have formed a bond of 1.30 Å. At a charge of +3, with one unpaired electron and 91% of the atoms' spin on two O, it has 3 O at 1.35 to 1.40 Å, where Ta had 6 O at 1.82 to 2.15 Å (of which 3 O are now 2.51 to 2.94 Å away), and lies 1.5 Å off the site, and one O atom has moved 1.6 Å off its site, and two O have formed a bond of 1.28 Å. At a charge of +4, it has 4 O at 1.46 to 1.53 Å, where Ta had 6 O at 1.82 to 2.15 Å (of which 3 O are now 2.40 to 3.36 Å away), and lies 1.7 Å off the site, and one O atom has moved 1.8 Å off its site, and two O have formed a bond of 1.33 Å.", "The defect's own relaxation in DD-RSH-CAM gained 0.53 eV at +4, 0.16 eV at +3, 0.11 eV at +2, 0.10 eV at +1, 0.06 eV at 0, 0.12 eV at −1 and 0.06 eV at −2.", "The following capture's numbers are only for information, and aren't settled, since one of its two states isn't counted as stable. At a charge of +1 the defect can capture an electron from the conduction-band bottom, which frees 2.91 eV. The atoms then move, by 3.5 amu^½ Å in mass-weighted distance, and give 1.76 eV to phonons, so the emission peaks at 1.15 eV. Of that relaxation, 0.36 eV is the correction for the cell's size, mostly for the ions' polarisation beyond it. The motion and its forces are only those within the cell. By the forces that set off that motion, the phonons' mean energy is 102 meV, and so the Huang–Rhys factor is 17. That makes the band 1.00 eV wide at half its height in the cold, and 1.02 eV at 300 K. The two states' parabolas cross 0.19 eV up, which is the classical barrier to capture without light. Any error in DD-RSH-CAM's gap passes into these energies. This capture is at the level (+1/0), 2.79 eV above the valence-band top and 2.91 eV below the conduction-band bottom. That isn't among the levels above, since the state at a charge of 0 misses being stable by 0.47 eV where it comes nearest. In that state, it has 4 O at 1.46 to 1.50 Å, where Ta had 6 O at 1.82 to 2.15 Å (of which 2 O are now 2.43 to 2.87 Å away), and lies 0.8 Å off the site, and one O atom has moved 1.7 Å towards the defect's site, and two O have formed a bond of 1.44 Å.", "In the study in r²SCAN, the last hole at a charge of +4 is bound hardly more deeply, if at all, than one that traps itself in the perfect crystal, which gains 0.51 eV with its self-interaction avoided. So it may belong or pass to the host, and that charge may not be stable.", "This defect has no settled list of stable charges in r²SCAN, HSE06 or DD-RSH-CAM, so the functionals aren't compared on those, or on whether it has donor or acceptor levels. Of the levels that can be compared, (+4/+3) differs most: r²SCAN, HSE06 and DD-RSH-CAM put it 4%, 9% and 19% of the way up their gaps, and differ by 15% of the gap. Levels that aren't settled in r²SCAN, HSE06 or DD-RSH-CAM are left out of this comparison, and the functionals may differ more on those. These results aren't independent: each hybrid starts from r²SCAN's structures and spins and tries no other charge, and r²SCAN takes HSE06's band edges.", "Across a series of dopants on Ta's site in this crystal, r²SCAN, HSE06 and DD-RSH-CAM mostly agree on the trend of the levels that all three give as values. Among 12 dopants, 37 pairs of those levels have the same charges and lie at least 5% of the gap apart in some functional, and all three put 31 of these pairs in the same order. That leaves out any level that one of them doesn't settle, on which they may agree less. On whether a dopant can turn positive, negative, both or neither anywhere in the gap, they agree for 11 of the 12 whose stable charges all three give."]}, "run_times": {"this_property": ["Our DFT code, r²SCAN DFPT permittivity and Born charges with their ground state (14 atoms, 60 k-points, further k-points of its own for the field's response): 9 s on 16 vCPUs (Intel Xeon).", "Our DFT code, RPA@r²SCAN dielectric matrix at one q-point with its ground state (14 atoms, 6 k-points, 699 empty bands, 150 eV screening cutoff): 12 s on 16 vCPUs (AMD EPYC).", "Our DFT code, DD-RSH-CAM single point (14 atoms, 36 k-points): 28 s on 16 vCPUs (AMD EPYC).", "Our DFT code, DD-RSH-CAM's screened stand-in single point with band energies (14 atoms, 36 k-points, bands at 7 k-points): 66 s on 16 vCPUs (AMD EPYC).", "Our DFT code, r²SCAN single point (14 atoms, 60 k-points): 4 s on 4 vCPUs (AMD EPYC).", "Our DFT code, HSE06 single point with band energies (14 atoms, 36 k-points, bands at 7 k-points): 61 s on 16 vCPUs (AMD EPYC).", "Our DFT code, r²SCAN single point with band energies (14 atoms, 120 k-points, bands at 4 k-points): 8 s on 4 vCPUs (AMD EPYC).", "Our DFT code, r²SCAN DFPT Γ-point phonons, permittivity and Born charges with their ground state (14 atoms, 60 k-points, further k-points of its own for the field's response): 23 s on 16 vCPUs (AMD EPYC).", "pydefect, finite-size charge corrections, 84 runs: 2 to 4 s each on 4 vCPUs, summing to 3.3 min.", "Its runs, timed or not, include those on the perfect crystal, and the semilocal search for the defect's structures."]}}